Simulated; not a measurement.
{"formula": "C12H9GdN2O8", "space_group": "Cc", "property": "effective masses", "method": {"name": "r²SCAN+rVV10 without spin–orbit coupling or phonons, as the bare bands' conductivity masses, averaged over each edge's carriers at 300 K", "program": "The DFT code and BoltzTraP2 26.3.1"}, "notes": ["The layers lie in the bc plane.", "A carrier's mass is the harmonic mean over directions.", "The distance to the next band is the least at one k-point, among the states within 0.1 eV of the edge.", "A density-of-states mass is that of one band with both spins which would hold as many carriers.", "Spin–orbit coupling on its heavy atoms can change the masses markedly.", "The moments are held in their order, which a real crystal may have lost at 300 K. Another order, even of nearly the same energy, can halve or double a heavy mass.", "Values are capped at 50 mₑ. A heavier mass is only rough, and the interpolation's noise can make it far too light.", "Coordinates of k are in the reciprocal axes of the conventional cell.", "The remaining notes are on the crystal's structure and ground state.", "The gap in r²SCAN+rVV10 is typically 20 to 30% too narrow, by our tests.", "r²SCAN+rVV10 can choose the wrong magnetic order, or give one to a crystal that really has none."], "caution": "Some of these results are doubtful; see the notes after them.", "values": {"electron_mass_mₑ": 4.3, "electron_masses_by_direction_mₑ": {"along c": 2.7, "along b": 3.1, "normal to the bc plane": "over 50"}, "electron_mass_within_layers_mₑ": 2.9, "electron_density_of_states_mass_mₑ": 4.9, "effective_density_of_conduction_states_at_300_K_per_cm3": 2.8e+20, "conduction_bottom_at": "zone-boundary point k = (0.5, 0.5, 0)", "distance_to_the_next_conduction_band_of_its_spin_eV": 0.11, "distance_to_the_conduction_bottom_of_the_other_spin_eV": 0.01, "hole_mass_mₑ": 6.3, "hole_masses_by_direction_mₑ": {"along c": 3.9, "along b": 4.6, "normal to the bc plane": "over 50"}, "hole_mass_within_layers_mₑ": 4.2, "hole_density_of_states_mass_mₑ": 6.7, "effective_density_of_valence_states_at_300_K_per_cm3": 4.4e+20, "valence_top_at": "zone-boundary point k = (0.5, 0.5, 0)", "distance_to_the_next_valence_band_of_its_spin_eV": 0.06, "distance_to_the_valence_top_of_the_other_spin_eV": 0.0}, "structure": {"cell": {"a": 17.571, "b": 10.232, "c": 7.278, "beta": 97.23}, "sites": [["N", "4a", 0, 0.0906, 0], ["N", "4a", 0.0276, 0.3217, 0.8662], ["H", "4a", 0.1172, 0.2152, 0.4132], ["H", "4a", 0.1102, 0.4042, 0.2329], ["H", "4a", 0.2054, 0.0943, 0.8815], ["H", "4a", 0.2281, 0.4547, 0.8023], ["H", "4a", 0.2386, 0.1379, 0.3235], ["H", "4a", 0.2594, 0.2243, 0.1585], ["H", "4a", 0.2823, 0.1988, 0.739], ["H", "4a", 0.3355, 0.0784, 0.7273], ["H", "4a", 0.488, 0.2645, 0.0255], ["Gd", "4a", 0.3944, 0.2397, 0.4553], ["C", "4a", 0.0131, 0.1415, 0.5025], ["C", "4a", 0.0361, 0.4449, 0.8118], ["C", "4a", 0.0691, 0.1057, 0.9421], ["C", "4a", 0.0837, 0.1301, 0.441], ["C", "4a", 0.0884, 0.2419, 0.8962], ["C", "4a", 0.107, 0.4965, 0.7826], ["C", "4a", 0.1139, 0.0065, 0.4123], ["C", "4a", 0.1639, 0.2898, 0.8805], ["C", "4a", 0.1711, 0.4191, 0.8189], ["C", "4a", 0.399, 0.4684, 0.1139], ["C", "4a", 0.465, 0.0241, 0.7798], ["C", "4a", 0.4734, 0.472, 0.0345], ["O", "4a", 0.1811, -0.0001, 0.3487], ["O", "4a", 0.2256, 0.2186, 0.9227], ["O", "4a", 0.2682, 0.2142, 0.2935], ["O", "4a", 0.3077, 0.1472, 0.6511], ["O", "4a", 0.36, 0.4279, 0.6096], ["O", "4a", 0.3808, 0.3626, 0.185], ["O", "4a", 0.4035, 0.0267, 0.3243], ["O", "4a", 0.4688, 0.1355, 0.7096]], "relaxed_in": "r²SCAN+rVV10", "starting_structure": "a measured one from the Crystallography Open Database"}, "ground_state": {"method": "r²SCAN+rVV10", "program": "dft", "energy_above_hull_meV_per_atom": 171, "magnetic_order": "ferromagnetic", "kind_of_order_is_decided_in_this_method": false}, "notes_on_the_results": {"notes": ["Electrons, whose edge lies at the zone-boundary point k = (0.5, 0.5, 0): 2.70 mₑ along c, 3.06 along b and 700 normal to the bc plane, with a harmonic mean of 4.30. Within the layers the mass runs from 2.70 mₑ along c to 3.06 along b, with a harmonic mean of 2.87. Their density-of-states mass, that of one band with both spins which would hold as many carriers as all their valleys do, is 4.94 mₑ. At the edge's own wavevector, the next band of its spin lies 0.24 eV higher. Among the states within 0.1 eV of the edge, that vertical distance falls to about 0.11 eV. The other spin's edge lies about 0.01 eV higher.", "Holes, whose edge lies at the zone-boundary point k = (0.5, 0.5, 0): 3.90 mₑ along c, 4.58 along b and 320 normal to the bc plane, with a harmonic mean of 6.27. Within the layers the mass runs from 3.90 mₑ along c to 4.58 along b, with a harmonic mean of 4.21. Their density-of-states mass, that of one band with both spins which would hold as many carriers as all their valleys do, is 6.71 mₑ. At the edge's own wavevector, the next band of its spin lies 0.33 eV lower. Among the states within 0.1 eV of the edge, that vertical distance falls to about 0.06 eV. The other spin's edge lies at about the same level.", "The remaining notes are on the crystal's structure and ground state.", "The magnetic order is undecided, since the lowest states are too close to rank with confidence."], "on_the_method": {"known_error": "We have no test on magnets or on bands as narrow as its electrons' and holes', whose masses depend strongly on the functional, and whose real carriers often hop as small polarons."}}, "run_times": {"this_property": ["r²SCAN+rVV10 single point with band energies, 8 runs (64 atoms, 60 k-points, spin-polarised): from 66 s (bands at 2 k-points) to 5.7 min (bands at 160 k-points) on 16 vCPUs (AMD EPYC), summing to 33 min.", "BoltzTraP2, band interpolation and Boltzmann transport (64 atoms, 10 bands, 259 irreducible k-points): 3 s on 4 vCPUs (AMD EPYC).", "Together these used 8.8 vCPU-hours."]}}